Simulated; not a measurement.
{"formula": "Mg3As2", "space_group": "Ia-3", "property": "point defect", "of": {"defect": "Al on Mg's site"}, "method": {"name": "r²SCAN supercell at one k-point, searched from several starting structures in PBEsol, corrected for its size, and set against HSE06's band edges", "program": "VASP 6.6.1, with our DFT code for the band edges and the permittivity, and pydefect 0.10.1 for the correction"}, "notes": ["Charges from +1 to −1 were calculated, in a supercell of 80 atoms whose images lie 12.4 Å apart. There, at one mean-value k-point, away from Γ, VASP relaxed twelve defect structures with PBEsol, and then, with r²SCAN, the best at each charge that the defect held. A relaxation stops, often at its first step in the second functional, once it is predicted to gain under 4 meV more in the first or 8 meV in the second, and that gain is counted. One that runs out of steps may have up to 50 meV left. The size correction (after Kumagai and Oba) uses a static permittivity of 11.7.", "Aligned by the mean electrostatic potential, HSE06's valence-band top lies 0.24 eV below r²SCAN's, and its conduction-band bottom 0.03 eV below r²SCAN's, whose gap is 1.85 eV with the supercell's settings. Unless it is said below, a deep level stays put while those edges move, so its depth changes by that edge's shift.", "Only the nearest neighbours are listed, so longer bonds may be left out.", "The remaining notes are on the crystal's structure and ground state.", "The gap in r²SCAN is typically 20 to 30% too narrow, by our tests."], "structure": {"cell": {"a": 12.362}, "sites": [["Mg", "48e", 0.105, 0.1357, 0.6295], ["As", "8a", 0, 0, 0], ["As", "24d", 0.2722, 0, 0.25]], "relaxed_in": "r²SCAN", "starting_structure": "a calculated one from the Materials Project"}, "values": {"host_band_gap_eV": 2.05, "stable_charges": [1, 0], "transition_levels": [{"charges": "+1/0", "above_valence_band_eV": 2.02, "below_conduction_band_eV": 0.03, "kind": "shallow donor"}], "formation_energy_with_fermi_level_at_valence_band_top_eV": {"+1": -0.78, "0": 1.24, "-1": 3.46}, "formation_energy_with_fermi_level_in_mid_gap_eV": 0.25, "growth_for_these_energies": {"favours_the_defect": "most", "chemical_potentials_from_elements_at_0_K_eV": {"Al": 0.0, "Mg": -0.49}, "in_equilibrium_with": ["elemental Al", "solid AlAs from the Materials Project"]}}, "ground_state": {"method": "r²SCAN", "program": "our DFT code", "energy_above_hull_meV_per_atom": 0, "magnetic_order": "none"}, "notes_on_the_results": {"notes": ["The level (+1/0) is shallow: no deeper state of its electron was found by a search that began in PBEsol, and a hydrogen-like model with a calculated band mass of 0.34 free-electron masses binds it by roughly 0.034 eV. No negative state was found to be stable in the gap (though the crossing (+1/−1) lies only 0.07 eV inside the conduction band).", "At a charge of +1, it has 4 As at 2.50 to 2.54 Å, where Mg had 4 As at 2.61 to 2.71 Å.", "At a charge of −1 it or the atoms near it can rearrange, but the best such structure that was found misses being stable by 0.17 eV where it comes nearest: it has 3 As at 2.60 to 2.62 Å and 4 Mg at 2.82 to 3.15 Å, where Mg had 4 As at 2.61 to 2.71 Å (of which 1 As is now 4.15 Å away), and lies 1.3 Å off the site.", "With the Fermi level less than 0.78 eV above the valence-band top its energy is below zero, so it would form until it had pushed the Fermi level back."], "on_the_method": {"known_error": "Twenty donors' levels were 0.15 eV from measured ones on average, but the seven deeper than 0.1 eV were 0.4 off and the worst 1.4; formation energies were 0.5 eV off for Schottky and Frenkel pairs, nearly all in halides, and a like calculation of neutral oxygen vacancies was 0.8 eV off."}}, "run_times": {"this_property": ["Our DFT code, r²SCAN single point (40 atoms, 3×3×3 k-mesh): 24 s on 4 vCPUs (Intel Xeon).", "Our DFT code, HSE06 single point (40 atoms, 2×2×2 k-mesh): 64 s on 32 vCPUs (Intel Xeon).", "Our DFT code, r²SCAN single point with band energies (40 atoms, 3×3×3 k-mesh, bands at 4 k-points): 10 s on 16 vCPUs (Intel Xeon).", "Our DFT code, r²SCAN DFPT Γ-point phonons, permittivity and Born charges with their ground state (40 atoms, 3×3×3 k-mesh, further k-points of its own for the field's response): 2.6 min on 16 vCPUs (AMD EPYC).", "pydefect, finite-size charge corrections, 12 runs: 2 to 3 s each on 4 vCPUs, summing to 26 s.", "Its runs, timed or not, include those on the perfect crystal, and any on an element, but not those behind its hull of competing phases."]}}